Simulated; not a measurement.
{"formula": "LaPt2In", "space_group": "P6_3/mmc", "property": "surface energy and work function", "of": {"face": "(0 0 0 1)", "terminations": ["La, with Pt at 1.61 Å beneath it as cut", "Pt, with In at 0.76 Å beneath it as cut"]}, "method": {"name": "r²SCAN on a slab", "program": "dft", "known_error": "In our r²SCAN tests, work functions were 0.2 eV too low on average and up to 0.7 (37 faces of 16 crystals), and five elements' mean surface energies within 21% of measurement; compounds' are untested."}, "notes": ["The surface stress is rough: in our test on one face of a metal, it went from 0.8 to 1.9 N/m with the mesh and the thickness.", "The cut breaks 21.6 La–Pt (3.12 to 3.14 Å), 16.2 La–In (3.58 Å) and 5.4 Pt–Pt (3.22 Å) bonds per nm², for the two new faces together.", "The slab's two sides differ, so its energy and stress are their means, and any pair of numbers is in the order of the terminations.", "The slab is bare and stoichiometric. A learned potential (PET-OMat) chose its cut and starting positions, from which r²SCAN relaxed it, with its middle held. A reconstruction may have been missed, and no other thickness was tried.", "The values leave out spin–orbit coupling."], "caution": "The crystal's structure or ground state is in some doubt; see the notes after the results.", "values": {"mean_surface_energy_J_per_m2": 1.16, "work_function_eV": [2.3, 4.54], "mean_tensile_surface_stress_averaged_over_directions_N_per_m": 0.4, "outer_atoms_move_out_from_slab_middle_A": [{"La": -0.19}, {"Pt": -0.33}]}, "structure": {"cell": {"a": 4.629, "c": 9.502}, "sites": [["La", "2c", "1/3", "2/3", 0.25], ["Pt", "4f", "1/3", "2/3", 0.5803], ["In", "2a", 0, 0, 0]], "relaxed_in": "r²SCAN", "starting_structure": "a calculated one from the Alexandria database", "slab": {"atoms": 16, "thickness_A": 19.0, "surface_cell": {"a": 4.63, "b": 4.63, "gamma": 120.0}}}, "ground_state": {"method": "r²SCAN", "program": "dft", "energy_above_hull_meV_per_atom": 5, "magnetic_order": "none"}, "notes_on_the_results": {"notes": ["Another cut of this face gives 1.08 J/m², as the mean of its two sides.", "Another cut of this face gives 1.19 J/m².", "The remaining notes are on the crystal's structure and ground state.", "Another structure of this formula, one built by analogy with a form of LiLaPt₂, in space group Pnma, lies 5 meV per atom below the crystal."]}, "run_times": {"this_property": ["The learned potential PET-OMat, first guess at the structure, which DFT may not use (8 atoms): 7 s on 4 vCPUs (AMD EPYC).", "The learned potential PET-OMat, screening and relaxations of candidate slabs, 3 runs (at most 112 atoms): from 40 s (1 face) to 4.3 min (13 faces) on 16 vCPUs, summing to 6.3 min.", "r²SCAN relaxation in a fixed cell, 7 runs (cell with vacuum): from 13 s (16 atoms, 64 k-points, 5 steps) to 9.3 min (80 atoms, 16 k-points, 6 steps) on 16 vCPUs, summing to 19 min.", "r²SCAN single point, 11 runs: from 18 s (16 atoms, 588 k-points) to 3.2 min (40 atoms, 48 k-points, cell with vacuum) on 16 vCPUs, summing to 17 min.", "r²SCAN single point, 2 runs (8 atoms): 22 s (1,008 k-points) and 89 s (1,224 k-points) on 4 vCPUs (Intel Xeon).", "Together these used 11 vCPU-hours.", "These runs were for 7 cuts of its faces together."]}}